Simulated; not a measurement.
{"formula": "Ba3(VO)2(PO4)4", "space_group": "P-1", "property": "point defect", "of": {"defect": "V vacancy"}, "method": {"name": "r²SCAN supercell at one k-point, searched from several starting structures in PBEsol, corrected for its size, and set against HSE06's band edges", "program": "VASP 6.6.1, with our DFT code for the band edges and the permittivity, and pydefect 0.10.1 for the correction"}, "notes": ["Charges from +3 to −5 were calculated, in a supercell of 81 atoms whose images lie 10.8 Å apart. There, at one mean-value k-point, away from Γ, VASP relaxed 82 defect structures with PBEsol, and then, with r²SCAN, the best at each charge that the defect held. A relaxation stops, often at its first step in the second functional, once it is predicted to gain under 4 meV more in the first or 8 meV in the second, and that gain is counted. One that runs out of steps may have up to 50 meV left. The size correction (after Kumagai and Oba) uses a static permittivity of 8.5 to 15.4 by axis.", "Each charge's spin was chosen at a k-point that splits degenerate levels, and in PBEsol unless another came close there, so a higher one may be the true one. Only the nearest neighbours are listed, so longer bonds may be left out.", "The remaining notes are on the crystal's structure and ground state.", "The gap in r²SCAN is typically 20 to 30% too narrow, by our tests."], "caution": "Some of these results are doubtful; see the notes after them.", "structure": {"cell": {"a": 4.747, "b": 8.826, "c": 9.494, "alpha": 89.07, "beta": 77.82, "gamma": 79.05}, "sites": [["Ba", "1a", 0, 0, 0], ["Ba", "2i", 0.421, 0.7863, 0.412], ["V", "2i", 0.2522, 0.5998, 0.7682], ["P", "2i", 0.1906, 0.6288, 0.1348], ["P", "2i", 0.2879, 0.1492, 0.2873], ["O", "2i", -0.0031, 0.7548, 0.2378], ["O", "2i", 0.0055, 0.2041, 0.2263], ["O", "2i", 0.0543, 0.4826, 0.1317], ["O", "2i", 0.2042, 0.1006, 0.4431], ["O", "2i", 0.2399, 0.5433, 0.6098], ["O", "2i", 0.2689, 0.6865, 0.9831], ["O", "2i", 0.4417, 0.2886, 0.2932], ["O", "2i", 0.4748, 0.575, 0.1959], ["O", "2i", 0.4717, 0.0162, 0.1895]], "relaxed_in": "r²SCAN", "starting_structure": "a guess, made by putting other elements into another crystal's structure, and relaxing or resizing it with learned potentials"}, "values": {"stable_charges": null, "transition_levels": null, "formation_energy_with_fermi_level_at_valence_band_top_eV": null, "formation_energy_with_fermi_level_in_mid_gap_eV": null}, "ground_state": {"method": "r²SCAN", "program": "our DFT code", "energy_above_hull_meV_per_atom": 0, "magnetic_order": "none"}, "notes_on_the_results": {"notes": ["The band edges are HSE06's, by our DFT code, 3.2 eV apart. Aligned by the mean electrostatic potential, HSE06's valence-band top lies 0.78 eV below r²SCAN's, and its conduction-band bottom 0.48 eV above r²SCAN's, whose gap is 1.95 eV with the supercell's settings. Unless it is said below, a deep level stays put while those edges move, so its depth changes by that edge's shift.", "The defect's levels aren't settled, since at a charge of −3 a run didn't finish or didn't settle.", "The study goes on without counting those runs of the defect, so none of the numbers below is settled. As the Fermi level rises through the gap, the defect's charge goes from +3 to +1, then −1, then −2. (+3/+1) lies 0.23 eV above the valence-band top and 2.99 eV below the conduction-band bottom. It takes more than one electron at once (negative U), and there the charge +2 lies 0.53 eV higher. (+1/−1) lies 1.17 eV above the valence-band top and 2.04 eV below the conduction-band bottom. It takes more than one electron at once, but there the charge 0 lies 0.07 eV higher, so near that a negative U isn't shown. (−1/−2) lies 2.20 eV above the valence-band top and 1.02 eV below the conduction-band bottom. But one of the defect's orbitals is on the border between those that move with their band edge and those that don't, which leaves its level (+3/+1) unsettled.", "At a charge of −2, with one unpaired electron and 94% of the atoms' spin on two O, its 5 nearest O (at first 1.61 to 1.91 Å away) move by up to 0.3 Å outwards and 0.2 Å inwards, and two O have formed a bond of 1.34 Å. At a charge of −1, one O atom nearby moves 1.6 Å, into the empty site, and then has 2 O at 1.44 Å. At a charge of +1, with two unpaired electrons and 86% of the atoms' spin on four O, one O atom nearby moves 1.7 Å, into the empty site, and then has 2 O at 1.41 to 1.49 Å. At a charge of +3, one O atom nearby moves 2.2 Å, into the empty site, and then has 2 O at 1.39 Å, and 5 atoms have between them formed 3 O–O bonds of 1.38 to 1.50 Å.", "Formation energy, not settled: 7.20 eV with the Fermi level in mid-gap (6.00 eV at the valence-band top and 4.57 eV at the conduction-band bottom), with a chemical potential, counted from the element at 0 K, of −6.36 eV for V, in equilibrium with solid Ba₂P₂O₇ from the Materials Project, solid BaVO₂(PO₄) from the Materials Project and solid BaV(PO₄)₂ from OQMD. By these energies the crystal can't form from O₂ at 1000 K and 1 bar (−1.10 eV for O), so the growth that needs the least of that gas is taken, whether or not it is the best.", "At a charge of +1 the defect can capture an electron from the conduction-band bottom, which frees 1.97 eV. Its luminescence isn't settled, since its levels aren't, so these numbers are only for information. The atoms then move, by 8.6 amu^½ Å in mass-weighted distance, and give 0.77 eV to phonons, so the emission peaks at 1.20 eV. Of that relaxation, 0.36 eV is the correction for the cell's size, mostly for the ions' polarisation beyond it. The motion and its forces are only those within the cell. By the forces that set off that motion, the phonons' mean energy is 78 meV, and so the Huang–Rhys factor is 9.9. That makes the band 0.57 eV wide at half its height in the cold, and 0.60 eV at 300 K. The two states' parabolas cross 0.47 eV up, which is the classical barrier to capture without light. Any error in HSE06's gap passes into these energies. This capture is at the level (+1/0), 1.25 eV above the valence-band top and 1.97 eV below the conduction-band bottom. That isn't among the levels above, since the state at a charge of 0 misses being stable by 0.07 eV where it comes nearest. In that state, with one unpaired electron and 65% of the atoms' spin on three O, one O atom nearby moves 1.2 Å, and then has 1 O at 1.29 Å.", "At a charge of −3 at least one starting structure didn't settle, or rearranged the whole cell, and is left out. At a charge of −3 or above, the vacancy's holes can bond the anions around it in many ways. So further starting structures brought those anions together, or moved one towards the empty site. The most promising new structures, if any, were also relaxed in r²SCAN, and count where it finds them clearly lower. A still lower one isn't ruled out. That near the valence-band top, and at so high a charge, (+3/+1) may not lie in the gap at all, given the error of the correction for the cell's size."], "on_the_method": {"known_error": "This sort of defect wasn't checked systematically, but donors' levels deeper than 0.1 eV were 0.4 eV from measured ones on average, and anion vacancies' 0.6 eV; formation energies were 0.5 eV off for Schottky and Frenkel pairs, nearly all in halides, and a like calculation of neutral oxygen vacancies was 0.8 eV off."}}, "run_times": {"this_property": ["Our DFT code, r²SCAN single point (27 atoms, 36 k-points): 8 s on 16 vCPUs (Intel Xeon).", "Our DFT code, HSE06 single point with band energies (27 atoms, 36 k-points, bands at 3 k-points): 7.8 min on 32 vCPUs (Intel Xeon).", "Our DFT code, r²SCAN single point with band energies (27 atoms, 63 k-points, bands at 4 k-points): 11 s on 16 vCPUs (Intel Xeon).", "Our DFT code, r²SCAN DFPT Γ-point phonons, permittivity and Born charges with their ground state (27 atoms, 48 k-points, further k-points of its own for the field's response): 2.3 min on 16 vCPUs (Intel Xeon).", "pydefect, finite-size charge corrections, 84 runs: 2 to 3 s each on 4 vCPUs, summing to 3.4 min.", "Its runs, timed or not, include those on the perfect crystal, and any on an element, but not those behind its hull of competing phases."]}}